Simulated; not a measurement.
{"formula": "PdF4", "space_group": "Fdd2", "property": "point defect", "of": {"defect": "Cr on Pd's site"}, "method": {"name": "r²SCAN supercell at one k-point, searched from several starting structures in PBEsol, corrected for its size, and set against HSE06's band edges", "program": "VASP 6.6.1, with our DFT code for the band edges and the permittivity, and pydefect 0.10.1 for the correction", "known_error": "Twenty-nine levels of Ti to Cu, nearly all in tetrahedral semiconductors, were 0.2 eV from measured ones on average, but both in gaps of over 3.5 eV were 0.8 too high; formation energies were 0.5 eV off for Schottky and Frenkel pairs, nearly all in halides, and a like calculation of neutral oxygen vacancies was 0.8 eV off."}, "notes": ["Charges from +2 to −2 were calculated, in a supercell of 80 atoms whose images lie 10.8 Å apart. There, at one mean-value k-point, away from Γ, VASP relaxed 29 defect structures with PBEsol, and then, with r²SCAN, the best at each charge that the defect held. A relaxation stops, often at its first step in the second functional, once it is predicted to gain under 4 meV more in the first or 8 meV in the second, and that gain is counted. One that runs out of steps may have up to 50 meV left. The size correction (after Kumagai and Oba) uses a static permittivity of 3.6 to 5.6 by axis.", "Only the nearest neighbours are listed, so longer bonds may be left out.", "The remaining notes are on the crystal's structure and ground state.", "In our tests on compounds of Rh, Ir, Pd, Pt or Au with oxygen or a halogen, the gap in r²SCAN was typically 30 to 50% narrower than HSE06's, which may itself be too wide."], "caution": "Some of these results are doubtful; see the notes after them.", "structure": {"cell": {"a": 9.16, "b": 9.426, "c": 5.794}, "sites": [["Pd", "8a", 0, 0, 0], ["F", "16b", 0.1132, 0.0895, 0.7807], ["F", "16b", 0.1144, 0.0915, 0.2589]], "relaxed_in": "r²SCAN", "starting_structure": "a measured one from the Crystallography Open Database"}, "values": {"stable_charges": null, "transition_levels": null, "formation_energy_with_fermi_level_at_valence_band_top_eV": null, "formation_energy_with_fermi_level_in_mid_gap_eV": null}, "ground_state": {"method": "r²SCAN", "program": "our DFT code", "energy_above_hull_meV_per_atom": 0, "magnetic_order": "none"}, "notes_on_the_results": {"notes": ["The band edges are HSE06's, by our DFT code, 3.0 eV apart. Aligned by the mean electrostatic potential, HSE06's valence-band top lies 1.24 eV below r²SCAN's, and its conduction-band bottom 0.51 eV above r²SCAN's, whose gap is 1.23 eV with the supercell's settings. Unless it is said below, a deep level stays put while those edges move, so its depth changes by that edge's shift.", "The defect's levels aren't settled, since at a charge of +1 a run didn't finish or didn't settle.", "The study goes on without counting those runs of the defect, so none of the numbers below is settled. That leaves no calculated state at a charge of +1, though one there may be stable. It may lie far lower, so any formation energy below may be far too high, and any charge beyond those that were calculated is a guess. As the Fermi level rises through the gap, the defect's charge goes from +2 to 0. (+2/0) isn't settled: at a charge of +1, a state that holds its electron may be missing. Whatever that state's energy, the charges +2 and 0 cross 0.20 eV above the valence-band top and 2.78 eV below the conduction-band bottom. The charge of 0 may not be stable at all, since the state at a charge of +1 may lie lower.", "At a charge of +2, it has 6 F at 1.68 to 1.90 Å, where Pd had 6 F at 1.84 to 2.02 Å. At a charge of 0, with two unpaired electrons and 94% of the atoms' spin on one Cr, it has 6 F at 1.70 to 1.97 Å, where Pd had 6 F at 1.84 to 2.02 Å.", "Formation energy, not settled: 0.13 eV with the Fermi level in mid-gap (−0.27 eV at the valence-band top and 0.13 eV at the conduction-band bottom), with chemical potentials, counted from the elements at 0 K, of −10.07 eV for Cr and −3.29 eV for Pd, in equilibrium with solid PdF₃ from our own calculations and solid CrF₅ from the Materials Project. By these energies the crystal can't form from F₂ at 1000 K and 1 bar (−1.09 eV for F), so the growth that needs the least of that gas is taken, whether or not it is the best. Where the energy is below zero, the defect would form until it had moved the Fermi level.", "At a charge of 0 and −2 at least one starting structure didn't settle, or rearranged the whole cell, and is left out. Where Cr has a partly filled d or f shell, its levels are less sure, since r²SCAN misplaces such a shell. At a charge of +2 a state with two unpaired electrons lay lowest in PBEsol, but had some of its charge in a band. So the one that was kept, with no unpaired electrons, may be an excited state, and that charge more stable than it seems. Not every starting structure settled in the search for a distortion that traps an electron at a charge of +2, so a lower state at a charge of +1 may have been missed.", "These further numbers aren't settled. With a calculated band mass of 6.9 free-electron masses, a hydrogen-like model would bind the electron at a charge of +1 by roughly 16 eV, though it doesn't hold for so tight an orbit."]}, "run_times": {"this_property": ["Our DFT code, r²SCAN single point (10 atoms, 72 k-points): 7 s on 4 vCPUs (AMD EPYC).", "Our DFT code, HSE06 single point with band energies (10 atoms, 5×5×5 k-mesh, bands at 3 k-points): 62 s on 16 vCPUs (AMD EPYC).", "Our DFT code, r²SCAN single point with band energies (10 atoms, 189 k-points, bands at 4 k-points): 12 s on 4 vCPUs (AMD EPYC).", "Our DFT code, r²SCAN DFPT Γ-point phonons, permittivity and Born charges with their ground state (10 atoms, 6×6×6 k-mesh, further k-points of its own for the field's response): 29 s on 16 vCPUs (AMD EPYC).", "pydefect, finite-size charge corrections, 24 runs: 2 to 5 s each on 4 vCPUs, summing to 57 s.", "Its runs, timed or not, include those on the perfect crystal, and any on an element, but not those behind its hull of competing phases."]}}